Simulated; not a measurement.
{"formula": "Ba(ClO4)2", "space_group": "Fddd", "property": "Seebeck coefficient against doping and temperature", "of": {"carriers": "holes"}, "method": {"name": "Boltzmann equation at a constant relaxation time, on HSE06's bands with spin–orbit coupling, as our own script fitted them to its levels and r²SCAN's", "program": "The DFT code and BoltzTraP2 26.3.1", "known_error": "In our only tests with gaps over 1 eV in r²SCAN, on three oxides and TiCoSb, whose gaps reach 2.2 eV, it fell short of all 14 measured coefficients, typically by a third."}, "notes": ["BoltzTraP2 interpolated the bands from 65 k-points that symmetry leaves distinct, and misses further points near the edges by about 2 meV.", "Each mass is that of one parabolic band with as many holes and the same conductivity or Seebeck coefficient.", "While one sign of carrier conducts, the coefficient depends on how the relaxation time changes with energy, and not on its length. The second set of values has scattering in proportion to the density of states, which in doped crystals missed measurements by more, nearly always falling short, and sometimes had the wrong sign.", "Doping only moves the Fermi level in the static crystal's bands, which is crude at 10²¹ per cm³. Phonon drag and polarons are left out, and whether the crystal can be so doped or so heated isn't calculated.", "The remaining notes are on the crystal's structure and ground state.", "The gap in r²SCAN is typically 20 to 30% too narrow, by our tests."], "caution": "Some of these results are doubtful; see the notes after them.", "structure": {"origin_choice": 2, "cell": {"a": 7.28, "b": 11.703, "c": 14.398}, "sites": [["Ba", "8a", 0.125, 0.125, 0.125], ["Cl", "16f", 0.125, 0.4283, 0.125], ["O", "32h", 0.0318, 0.2478, 0.8557], ["O", "32h", 0.0877, 0.3534, 0.2042]], "relaxed_in": "r²SCAN", "starting_structure": "a measured one from the Crystallography Open Database"}, "values": {"net_doping_per_cm3": [1e+18, 1e+19, 1e+20, 1e+21], "seebeck_coefficient_microvolt_per_K": {"300 K": [784, 586, 387, 192], "600 K": [840, 642, 444, 245], "900 K": [870, 672, 473, 274]}, "seebeck_coefficient_with_scattering_by_density_of_states_microvolt_per_K": {"300 K": [741, 542, 346, 157], "600 K": [814, 616, 418, 221], "900 K": [852, 653, 455, 257]}, "seebeck_coefficient_by_axis_microvolt_per_K": {"a": {"300 K": [780, 582, 384, 188], "600 K": [840, 642, 444, 246], "900 K": [872, 673, 475, 276]}, "b": {"300 K": [784, 585, 387, 190], "600 K": [833, 634, 436, 237], "900 K": [859, 660, 462, 262]}, "c": {"300 K": [861, 663, 469, 299], "600 K": [923, 725, 526, 326], "900 K": [940, 741, 543, 343]}}, "conductivity_over_relaxation_time_1e18_per_ohm_m_s": {"300 K": [0.0035, 0.035, 0.34, 3.3], "600 K": [0.0024, 0.024, 0.24, 2.3], "900 K": [0.0018, 0.018, 0.18, 1.7]}, "conductivity_over_relaxation_time_by_axis_1e18_per_ohm_m_s": {"a": {"300 K": [0.0047, 0.047, 0.46, 4.4], "600 K": [0.0032, 0.032, 0.32, 3.0], "900 K": [0.0024, 0.024, 0.23, 2.3]}, "b": {"300 K": [0.0055, 0.055, 0.55, 5.2], "600 K": [0.0037, 0.037, 0.37, 3.5], "900 K": [0.0026, 0.026, 0.26, 2.5]}, "c": {"300 K": [0.00024, 0.0024, 0.024, 0.25], "600 K": [0.00034, 0.0034, 0.034, 0.35], "900 K": [0.00036, 0.0036, 0.036, 0.36]}}, "fermi_level_below_the_valence_band_top_eV": {"300 K": [-0.18, -0.12, -0.06, 0.01], "600 K": [-0.41, -0.29, -0.17, -0.05], "900 K": [-0.66, -0.48, -0.3, -0.12]}, "conductivity_mass_in_electron_masses": {"300 K": [8.1, 8.1, 8.2, 8.6], "600 K": [12, 12, 12, 12], "900 K": [16, 16, 16, 17]}, "seebeck_mass_in_electron_masses": {"300 K": [9.5, 9.5, 9.4, 8.9], "600 K": [7.3, 7.3, 7.3, 7.0], "900 K": [6.1, 6.1, 6.1, 5.9]}, "highest_power_factor_over_relaxation_time_1e10_W_per_m_K2_s": {"300 K": 12, "600 K": 14, "900 K": 13}, "doping_at_that_power_factor_per_cm3": {"300 K": 1e+21, "600 K": 1e+21, "900 K": 1e+21}, "seebeck_coefficient_at_that_power_factor_microvolt_per_K": {"300 K": 192, "600 K": 245, "900 K": 274}, "gap_of_these_bands_eV": 8.01}, "ground_state": {"method": "r²SCAN", "program": "dft", "energy_above_hull_meV_per_atom": 81, "magnetic_order": "none"}, "notes_on_the_results": {"notes": ["The holes are so heavy that they may hop rather than move in bands, which the calculation assumes.", "The bands are r²SCAN's, corrected by a fit to HSE06's own levels at 38 k-points. Near the edges the fit misses a point that is left out of it by about 4 meV, on average.", "The bands have a gap of 8.01 eV, against a gap of 6.72 eV in r²SCAN with spin–orbit coupling.", "Within 0.3 eV of their top, the valence bands have maxima at Γ (one valley), at Γ (one valley, 0.02 eV lower), at Γ (one valley, 0.10 eV lower), at the zone-boundary point k = (0, 0, 1) (one valley, 0.17 eV lower) and further off at other points. Here k is in the reciprocal axes of the conventional cell. Valleys with a barrier of under 15 meV between them count as one.", "The values without an axis are for grains of all orientations side by side. It can conduct under 5% as well along c as it does at best, so the coefficient there is of little use.", "The highest power factor is sought among the dopings of 10¹⁷ to 10²¹ per cm³ that give the coefficient the carriers' own sign, and leave the Fermi level within 0.5 eV of the gap. At 300, 600 and 900 K it is still rising at one of those limits."]}, "run_times": {"this_property": ["r²SCAN+SOC single point with band energies, 5 runs (22 atoms, 32 k-points): from 8 s (bands at 4 k-points) to 52 s (bands at 54 k-points) on 16 vCPUs, summing to 98 s.", "Gaussian-process model of a hybrid's correction to the bands, 3 runs: 1 s each on 4 vCPUs (AMD EPYC), summing to 3 s.", "HSE06+SOC single point with band energies, 4 runs (22 atoms, 3×3×3 k-mesh, light settings): from 46 s (bands at 6 k-points) to 2.5 min (bands at 9 k-points) on 32 vCPUs, summing to 7.4 min.", "BoltzTraP2, band interpolation and Boltzmann transport (22 atoms, 20 bands, 65 irreducible k-points): 6 s on 4 vCPUs (AMD EPYC).", "BoltzTraP2, band interpolation and search for valleys (22 atoms, 20 bands, 65 irreducible k-points): 3 s on 4 vCPUs (AMD EPYC).", "Together these used 4.4 vCPU-hours."]}}